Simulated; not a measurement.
{"formula": "HfTaGe", "space_group": "Pnma", "property": "relaxed structure and formation energy", "method": {"name": "r²SCAN", "program": "dft", "known_error": "On alloys and other crystals with few anions or none in our tests, it missed measured formation enthalpies by 0.05 eV per atom and volumes by 1.5% on average. Its competing phases and elements may have used any of our builds. Put on one zero, their energies agreed within 0.13 meV per atom in nine of ten, but about one magnetic run in fifty ended in another state."}, "notes": ["A learned potential took the relaxation's first steps, and DFT finished it. No distortion of lower symmetry was looked for, except any that an order of spins or orbitals brings, so the crystal may be unstable against one.", "The values with spin–orbit coupling rest on a further run, with no atom moved. All the others leave it out.", "The hull is built from a list of measured and predicted phases of these elements, in the same method. Most of those were relaxed by a learned potential and then loosely by DFT, which in a few left the potential's cell as it was.", "In our tests the cohesive energies of 22 transition metals missed by 0.4 eV per atom on average, and a compound carries its elements' errors in proportion.", "The states at the Fermi level are averaged over about 0.1 eV.", "The formation energy is relative to hcp Hf, bcc Ta and diamond Ge."], "values": {"formation_energy_eV_per_atom": -0.641, "energy_above_hull_meV_per_atom": 0, "cohesive_energy_eV_per_atom": 6.71, "band_gap_eV": 0.0, "states_at_fermi_level_per_eV_per_atom": 0.44, "unenhanced_sommerfeld_coefficient_mJ_per_K2_per_mol_of_atoms": 1.03, "density_g_per_cm3": 13.23, "volume_Å3_per_atom": 18.08, "magnetic_order": "none", "formation_energy_with_spin_orbit_eV_per_atom": -0.644, "band_gap_with_spin_orbit_eV": 0.0, "states_at_fermi_level_with_spin_orbit_per_eV_per_atom": 0.45, "dimensions_of_bonding": 3, "is_polar": false, "nearest_neighbours_Å": {"Ta–Ge": 2.63, "Hf–Ge": 2.77}, "neighbours": {"Hf": "5 Ge (2 at 2.77, 2 at 2.83 and 1 at 2.99 Å), 6 Ta at 3.04 to 3.47 Å and 4 Hf (2 at 3.41 and 2 at 3.63 Å)", "Ta": "4 Ge (2 at 2.63, 1 at 2.68 and 1 at 2.76 Å), 4 Ta (2 at 2.77 and 2 at 3.63 Å) and 6 Hf at 3.04 to 3.47 Å", "Ge": "4 Ta (2 at 2.63, 1 at 2.68 and 1 at 2.76 Å) and 5 Hf (2 at 2.77, 2 at 2.83 and 1 at 2.99 Å)"}, "shortest_distances_of_other_pairs_Å": {"Ge–Ge": 3.63}, "lowest_mixture_of_other_formulas": [{"formula": "Hf3Ta2Ge3", "space_group": "P6_3/mcm", "share_of_atoms": 0.889, "formation_energy_eV_per_atom": -0.663, "structure_is_from": "Alexandria"}, {"formula": "Ta", "space_group": "P-42_1m", "share_of_atoms": 0.111, "formation_energy_eV_per_atom": -0.01, "lies_below_the_elements_reference": true, "structure_is_from": "the Materials Project"}], "energy_above_that_mixture_meV_per_atom": -50}, "structure": {"cell": {"a": 7.002, "b": 3.635, "c": 8.525}, "sites": [["Hf", "4c", 0.0463, 0.25, 0.1649], ["Ta", "4c", 0.1316, 0.25, 0.5583], ["Ge", "4c", 0.2509, 0.25, 0.857]], "relaxed_in": "r²SCAN", "before_relaxation": {"source": "a calculated one, made by putting other elements into a structure from the Materials Project or the Crystallography Open Database and relaxing it with the learned potential PET-OMat", "space_group": "Pnma", "cell": {"a": 7.054, "b": 3.636, "c": 8.589}, "sites": [["Hf", "4c", 0.0476, 0.25, 0.164], ["Ta", "4c", 0.1308, 0.25, 0.5591], ["Ge", "4c", 0.2499, 0.25, 0.8573]]}}, "notes_on_the_results": {"notes": ["Another structure of this formula, one from Alexandria in space group I4/mmm, lies 9 meV per atom above the crystal.", "The relaxed crystal is itself among the listed phases, one built by analogy with a form of ZrMnGe.", "No lower state came from starting with parallel spins."]}, "run_times": {"relaxation_and_ground_state": ["The learned potential PET-MAD, first guess at the structure, which DFT may not use (12 atoms): 14 s on 4 vCPUs (AMD EPYC).", "r²SCAN single point, 5 runs (12 atoms): from 8 s (168 k-points, light settings) to 32 s (400 k-points) on 4 vCPUs, summing to 90 s.", "r²SCAN relaxation (12 atoms, 192 k-points, 7 steps): 43 s on 4 vCPUs (Intel Xeon Platinum 8488C).", "r²SCAN single point with band energies (12 atoms, 216 k-points, bands at 200 k-points): 52 s on 4 vCPUs (Intel Xeon 6975P-C).", "r²SCAN single point with density of states (12 atoms, 108 k-points, 864-point k-mesh for the density of states): 45 s on 4 vCPUs (Intel Xeon 6975P-C).", "r²SCAN+SOC single point with density of states (12 atoms, 108 k-points, 864-point k-mesh for the density of states): 33 s on 16 vCPUs (AMD EPYC).", "Together these used 25 vCPU-minutes."]}}